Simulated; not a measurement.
{"fragment": "ScCp3", "formula": "ScC15H15", "covered_by": "H*, 14 in the cell, or 6.9 a nm²", "abbreviations": {"Cp": "cyclopentadienyl, C5H5"}, "face": "Al₃Sc(111)", "about": "Part of a network of reactions for the thermal atomic layer deposition of Al3Sc on itself. The slab was cut from the crystal at rev-vdW-DF2's lattice (a = 4.094 Å), and is 7.3 Å thick, with its lowest 50% of atoms held and Al and Sc outermost. In rev-vdW-DF2 it had the lowest surface energy of 9 endings of 5 low-index faces that aren't polar, each in its smallest cell, at chemical potentials midway between those of the film's equilibria with its two neighbouring solids. In rev-vdW-DF2's tests of this slab with Cl, CO and an adatom, a finer k-mesh than the energies' moved an energy of adsorption by up to 0.03 eV (2.3%), a wider cell (where the site was the same) by 0.04 eV (2.8%), and more held layers by 0.11 eV (7.6%), where the percentages are of those energies' mean size.", "method": "Plane-wave PAW DFT in our DFT code. rev-vdW-DF2 made the structures and vibrations, from starts that learned potentials proposed, and r²SCAN+rVV10, optB88-vdW and RPBE are single points on those structures. optB88-vdW is close kin to rev-vdW-DF2, so their agreement shows little. RPBE has no dispersion, so it binds large fragments too weakly, to the slab and to each other. A star marks what is adsorbed. Energies are electronic, with no zero-point energy unless they say so. PET-MAD ran with D3 dispersion. The slab is Al84Sc28, with its lowest 56 atoms held, in a cell of 2.03 nm² by 30 Å, with a dipole correction. Its k-mesh is 2×2 shifted for structures and 2×2 shifted for energies, which are extrapolated from a Gaussian smearing of 0.2 eV. Each energy had a search for lower electronic states. rev-vdW-DF2's also tested for a magnet, and the other methods have spin only where it found one. In a bond or a structure the slab's atoms are marked (s) and the layer's (l), and z is from the slab's highest atom under the layer alone. Atoms count as bonded within 1.22 times the sum of their covalent radii plus 0.1 Å, and hollows of different stacking aren't told apart. Wavenumbers are with the slab held still, so by the reduced mass the stretch of a bond to one of its atoms is too low, by up to about half where that atom is much the lighter. The layer is held still too, so the stretch of a heavy atom's bond to one of its light atoms can be several times too low. The layer's copies are spectators, and whatever the equation names is added to them. Every structure has that same count, which stay whole on the slab but are arranged anew, and its energy is taken against the layer alone, as its own search arranged it, which needn't be the lowest way. What is added can squeeze the spectators into the rest of a small cell, which can cost more than on a wide face at this coverage. Only a metal atom that is added, bare or in a complex, may bond to spectators, and not if one of its ligands is their like. Any other bond to one counts as another species, and so as another step. Whether such a layer would form, or last at a process's temperature, isn't tested here.", "the_layer_alone_in_rev-vdW-DF2": {"copies_by_their_bonds": {"H to 2 Al and 1 Sc": 14}}, "known_errors": ["Against 9 binding energies of H, O and small molecules on Ru, Rh and Ir, derived from measurements, the mean absolute error was 0.33 eV (29% of the mean size) in rev-vdW-DF2, 0.49 (43%) in r²SCAN+rVV10, 0.33 (29%) in optB88-vdW and 0.29 (25%) in RPBE. In rev-vdW-DF2, all of them were too strong. RPBE's error is mostly that of NH₃ and two alkanes, which it binds too weakly or not at all. In rev-vdW-DF2, 7 differences between them of over 0.2 eV (0.61 on average) were 25% off, and 100% had the right sign. So rev-vdW-DF2 missed our pass mark (0.2 eV and 25%, with differences under 50% off and 85% right in sign). Trends between faces are barely tested. No measured case had a halogen, a precursor or a large ligand, or was on Mo or a compound.", "In all 26 whole reactions that were checked against tabulated enthalpies (of metal halides, carbonyls and RuO₄), all four methods put the way from the gaseous precursor to the film too far uphill, by a mean 1.6 to 1.9 eV a molecule (47% to 57% of the mean size). Their spread doesn't show this error, and how it's shared among the steps is unknown.", "That check is of clean faces. Among spectators only two values were checked, water's binding among O on Ru and CO's barrier to burning among O on Rh (with 0.44 of a layer, against the measured 0.5), and the mean absolute error was 0.18 eV (20% of the mean size) in rev-vdW-DF2, 0.33 (37%) in r²SCAN+rVV10, 0.18 (21%) in optB88-vdW and 0.27 (30%) in RPBE. These are too few for a pass.", "A lower arrangement may exist. A fragment that is no step's reactant has seldom had such a start.", "Of 161 random states and tops on covered faces, a search twice as long from another seed found one lower by over 0.1 eV for 29 (18%), by 1.12 eV at most, and only a higher one for 25. It found one for 1 of the 2 that had none.", "In 14 random cases with no spin in the narrower cells, VASP's r²SCAN+rVV10 gave the saddles' heights over their two ends within 0.008 eV of this program's on average (1.0% of their mean size), and 0.04 eV at worst."], "search": "The learned potential PET-MAD relaxed 56 starts, and then 32 changes to the lowest. The starts brought the free molecule down onto the layer or into a hole in it, or took its poses from the clean face, so a lower form may lie behind a barrier. Another learned potential relaxed the lowest again. DFT relaxed 6 of the proposed structures.", "reaction": "ScCp3(g) → ScCp3*", "its_energy_eV": {"covered": {"rev-vdW-DF2": -0.98, "r²SCAN+rVV10": -0.94, "optB88-vdW": -1.1, "RPBE": 0.09, "range": "1.19 eV, 153% of their mean size (0.16 eV without RPBE)", "signs": "differ, but only by RPBE's"}, "clean": {"rev-vdW-DF2": -1.47, "r²SCAN+rVV10": -1.48, "optB88-vdW": -1.51, "RPBE": -0.22}}, "rise_from_the_clean_face_eV": {"rev-vdW-DF2": 0.49, "r²SCAN+rVV10": 0.54, "optB88-vdW": 0.41, "RPBE": 0.32, "range": "0.22 eV, 50% of their mean size (0.13 eV without RPBE)", "signs": "agree"}, "in_rev-vdW-DF2": {"bonded": "C to 1 Sc (×5)", "bonded_on_the_clean_face": "C to 1 Sc (×5)", "bonds_to_the_slab_Å": {"C22–Sc(s)": [2.54], "C24–Sc(s)": [2.5], "C26–Sc(s)": [2.47], "C28–Sc(s)": [2.48], "C30–Sc(s)": [2.52]}, "own_bonds_Å": {"Sc1–C2": 2.47, "Sc1–C4": 2.46, "C2–C4": 1.42, "Sc1–C6": 2.46, "C4–C6": 1.42, "Sc1–C8": 2.45, "C6–C8": 1.42, "Sc1–C10": 2.46, "C2–C10": 1.42, "C8–C10": 1.42, "Sc1–C12": 2.47, "Sc1–C14": 2.44, "C12–C14": 1.42, "Sc1–C16": 2.45, "C14–C16": 1.42, "Sc1–C18": 2.47, "C16–C18": 1.42, "Sc1–C20": 2.48, "C12–C20": 1.42, "C18–C20": 1.42, "C22–C24": 1.42, "Sc1–C26": 2.52, "C24–C26": 1.43, "Sc1–C28": 2.52, "C26–C28": 1.45, "C22–C30": 1.41, "C28–C30": 1.43}, "bader_charge_e": -0.15, "bader_charges_e": {"Sc1": 1.67, "C2": -0.14, "C4": -0.17, "C6": -0.13, "C8": -0.17, "C10": -0.15, "C12": -0.16, "C14": -0.15, "C16": -0.15, "C18": -0.16, "C20": -0.15, "C22": -0.11, "C24": -0.14, "C26": -0.31, "C28": -0.31, "C30": -0.14}, "work_function_eV": {"the_layer_alone": 4.2, "with_it": 3.23}, "wavenumbers_cm-1": "20 25 33 45 58 60 72 83 92 119 132 159 224 246 249 253 274 301 315 366 402 579 598 601 603 604 606 686 692 770 771 777 778 784 787 795 804 817 826 831 833 833 834 875 876 879 883 891 967 992 1002 1006 1007 1008 1048 1049 1050 1051 1053 1053 1087 1121 1123 1236 1247 1249 1321 1334 1352 1357 1358 1363 1404 1411 1423 1426 1427 1428 3081 3091 3097 3113 3117 3121 3124 3125 3132 3135 3144 3145 3147 3149 3162", "to_the_nearest_spectators_Å": ["C22–H(l) 2.52", "H21–H(l) 2.70", "H21–H(l) 2.76"], "structure_Å": "Sc1 0.00 0.00 5.24; C2 0.72 -2.05 6.40; H3 1.35 -2.77 5.89; C4 1.16 -0.95 7.19; H5 2.19 -0.68 7.38; C6 0.01 -0.29 7.69; H7 0.01 0.60 8.32; C8 -1.14 -0.96 7.19; H9 -2.17 -0.68 7.39; C10 -0.70 -2.06 6.41; H11 -1.34 -2.77 5.90; C12 1.03 2.12 4.50; H13 2.06 2.13 4.13; C14 0.63 2.28 5.85; H15 1.29 2.44 6.70; C16 -0.79 2.22 5.90; H17 -1.41 2.32 6.79; C18 -1.26 2.02 4.58; H19 -2.30 1.94 4.27; C20 -0.13 1.96 3.72; H21 -0.16 1.81 2.64; C22 0.23 -3.29 3.23; H23 0.30 -4.37 3.30; C24 1.33 -2.40 3.19; H25 2.39 -2.67 3.22; C26 0.83 -1.06 3.11; H27 1.42 -0.17 2.90; C28 -0.62 -1.15 3.09; H29 -1.32 -0.35 2.85; C30 -0.96 -2.54 3.15; H31 -1.97 -2.94 3.17; Sc(s) 0.22 -2.13 0.97; H(l) 0.86 -4.03 0.90; H(l) -0.40 3.89 0.93; H(l) 2.01 1.86 0.94"}, "doubts": ["Some of these results are doubtful; see the notes after them."], "notes_on_the_results": {"doubts": ["ScCp3*, with the layer, moves an atom of the slab by about 1.11 Å, so it doesn't simply lie on the face as that was cut."]}, "run_times": ["a search for a fragment's layers with the learned potential PET-MAD (160 atoms): 3,886 s on 16 vCPUs (AMD EPYC).", "anneals by molecular dynamics, and relaxations with a learned potential, and not DFT (126 atoms): 134 s on one shared H100.", "relaxations with a learned potential, and not DFT, 2 runs (126 to 157 atoms): 1 to 3 s each on one shared H100.", "rev-vdW-DF2 relaxation of a slab in our DFT code, 11 runs (126 to 157 atoms): 63 to 1,872 s each on 16 vCPUs (AMD EPYC, Intel Xeon).", "rev-vdW-DF2 single point on a slab in our DFT code, with a search for lower electronic states, 4 runs (126 to 157 atoms): 56 to 568 s each on 16 vCPUs (AMD EPYC, Intel Xeon).", "a search for a fragment's poses with the learned potential PET-MAD (143 atoms): 1,975 s on 16 vCPUs (AMD EPYC).", "a search for a fragment's poses among spectators with the learned potential PET-MAD (157 atoms): 714 s on 16 vCPUs (AMD EPYC).", "r²SCAN+rVV10 single point on a slab in our DFT code, with a search for lower electronic states, 2 runs (126 to 157 atoms): 146 to 340 s each on 16 vCPUs (AMD EPYC, Intel Xeon).", "optB88-vdW single point on a slab in our DFT code, with a search for lower electronic states, 2 runs (126 to 157 atoms): 91 to 102 s each on 16 vCPUs (Intel Xeon).", "RPBE single point on a slab in our DFT code, with a search for lower electronic states, 2 runs (126 to 157 atoms): 51 to 53 s each on 16 vCPUs (Intel Xeon).", "rev-vdW-DF2 force constants of an adsorbate by finite differences in our DFT code, 6 runs (157 atoms): 749 to 3,065 s each on 16 vCPUs (AMD EPYC, Intel Xeon)."]}